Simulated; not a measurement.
{"formula": "Ba3ZrNb4O15", "space_group": "P4bm", "property": "effective masses", "method": {"name": "r²SCAN without spin–orbit coupling or phonons, as the bare bands' conductivity masses, averaged over each edge's carriers at 300 K", "program": "The DFT code and BoltzTraP2 26.3.1", "known_error": "In our tests against HSE06 with spin–orbit coupling, r²SCAN's mean masses were 8% off for the electrons of 12 semiconductors and 13% off for the holes of nine, which were mostly too light."}, "notes": ["A carrier's mass is the harmonic mean over directions.", "The distance to the next band is the least at one k-point, among the states within 0.1 eV of the edge.", "Values are capped at 50 mₑ. A heavier mass is only rough, and the interpolation's noise can make it far too light.", "Coordinates of k are in the reciprocal axes of the conventional cell.", "The remaining notes are on the crystal's structure and ground state.", "The gap in r²SCAN is typically 20 to 30% too narrow, by our tests."], "values": {"electron_mass_mₑ": 1.3, "electron_masses_by_direction_mₑ": {"in the ab plane": 3.8, "along c": 0.56}, "electron_density_of_states_mass_mₑ": 3.1, "effective_density_of_conduction_states_at_300_K_per_cm3": 1.4e+20, "conduction_bottom_at": "near k = (0.25, 0.08, 0)", "distance_to_the_next_conduction_band_eV": 0.0, "hole_mass_mₑ": 0.69, "hole_masses_by_direction_mₑ": {"in the ab plane": "over 50", "along c": 0.23}, "hole_density_of_states_mass_mₑ": 4.3, "effective_density_of_valence_states_at_300_K_per_cm3": 2.2e+20, "valence_top_at": "near k = (0.25, 0.08, 0)", "distance_to_the_next_valence_band_eV": 0.0}, "structure": {"cell": {"a": 12.666, "c": 4.074}, "sites": [["Ba", "2a", 0, 0, 0], ["Ba", "4c", 0.1686, 0.6686, -0.0066], ["Zr", "2b", 0.5, 0, 0.479], ["Nb", "8d", 0.0758, 0.2134, 0.5195], ["O", "2b", 0.5, 0, 0.9774], ["O", "4c", 0.2821, 0.7821, 0.4782], ["O", "8d", 0.0109, 0.665, 0.4753], ["O", "8d", 0.0675, 0.8628, 0.4783], ["O", "8d", 0.0803, 0.2059, 0.9751]], "relaxed_in": "r²SCAN", "starting_structure": "a calculated one from the Materials Project"}, "ground_state": {"method": "r²SCAN", "program": "dft", "energy_above_hull_meV_per_atom": 30, "magnetic_order": "none"}, "notes_on_the_results": {"notes": ["Holes, whose edge lies at a point near k = (0.25, 0.08, 0): 420 mₑ in the ab plane and 0.23 along c, with a harmonic mean of 0.69. Their density-of-states mass, with all bands and valleys, is 4.25 mₑ. At the edge's own wavevector, the next band lies 0.01 eV lower. Among the states within 0.1 eV of the edge, that vertical distance falls to zero."]}, "run_times": {"this_property": ["r²SCAN single point with band energies, 6 runs (46 atoms, 16 k-points): from 21 s (bands at 18 k-points) to 4.8 min (bands at 320 k-points) on 16 vCPUs (AMD EPYC), summing to 15 min.", "r²SCAN single point with band energies (46 atoms, 16 k-points, bands at 1 k-point): 44 s on 4 vCPUs (Intel Xeon).", "BoltzTraP2, band interpolation and Boltzmann transport (46 atoms, 18 bands, 428 irreducible k-points): 6 s on 4 vCPUs (AMD EPYC).", "Together these used 4.1 vCPU-hours."]}}